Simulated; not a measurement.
{"formula": "CrRu", "space_group": "Cmmm", "property": "magnetic ground state among collinear orders", "method": {"name": "r²SCAN", "program": "dft", "known_error": "On metals of V to Ni other than oxides and halides in our tests, it told rightly whether a magnet has a net moment or is an antiferromagnet in 82 of 96, made strong magnets' net moments 14% too large on average, and gave moments to 13 of 22 that have no magnetic order. Its competing phases and elements may have used any of our builds. Put on one zero, their energies agreed within 0.13 meV per atom in nine of ten, but about one magnetic run in fifty ended in another state."}, "notes": ["The moments are spins alone, and a site's is that within a sphere whose radius is about 0.4 of its atom's shortest bond.", "r²SCAN puts the magnetic metals Cr, Fe and Co too low in energy beside many of their compounds, so one that has been made can seem unstable, most of all where that element is among its competing phases.", "Plain r²SCAN's moments in the antiferromagnetic metals that we tested were about right where the measured ones are large, but 1 to 2 μB too high where those are about 2 μB or less. Plain r²SCAN also gives moments, small or large, to many metals that have no magnetic order."], "caution": "Some of these results are doubtful; see the notes after them.", "values": {"magnetic_order": "antiferromagnetic", "kind_of_order_is_decided_in_this_method": true, "net_moment_μB_per_formula_unit": 0.0, "site_moments_μB": {"Cr": [1.9, -1.9]}, "list_of_orders": [{"order": "the ground state's order (spins opposed in all of the Cr–Cr pairs at 2.42 Å, half at 2.80 Å and none at 3.22 Å)", "energy_meV_per_magnetic_atom": -118}, {"order": "spins opposed in all of the Cr–Cr pairs at 2.42 Å, all at 2.80 Å and none at 3.22 Å", "energy_meV_per_magnetic_atom": -109}, {"order": "spins opposed in all of the Cr–Cr pairs at 2.42 Å, none at 2.80 Å and all at 3.22 Å", "energy_meV_per_magnetic_atom": -95}, {"order": "spins opposed in none of the Cr–Cr pairs at 2.42 Å, all at 2.80 Å and all at 3.22 Å", "energy_meV_per_magnetic_atom": -88}, {"order": "parallel spins on Cr with Ru opposed", "energy_meV_per_magnetic_atom": 0}]}, "structure": {"cell": {"a": 5.843, "b": 6.358, "c": 2.799}, "sites": [["Cr", "4g", 0.2073, 0, 0], ["Ru", "4j", 0, 0.2859, 0.5]], "relaxed_in": "r²SCAN", "starting_structure": "a calculated one from the Alexandria database"}, "ground_state": {"method": "r²SCAN", "program": "dft", "energy_above_hull_meV_per_atom": 136}, "notes_on_the_results": {"notes": ["By their coarse meshes of k-points, the list's energies can be several meV off.", "Spins are opposed in all of the Cr–Cr pairs at 2.42 Å and in half at 2.80 Å.", "This is the lowest state found from 29 collinear starts. The list's distances and energies, per Cr, are from rougher runs with fewer k-points, on one structure close to the final one. With the two compared states relaxed and with the full k-points, this state lies 37 meV per Cr below parallel spins. The list leaves out further states, from −86 up.", "In its magnetic order, a distortion shifts atoms by up to 0.01 Å, which is averaged out in the structure that is given."]}}